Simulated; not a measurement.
{"formula": "YBiTe3", "space_group": "R3m", "property": "electric field gradients and quadrupole couplings", "method": {"name": "r²SCAN+rVV10", "program": "dft", "known_error": "In our tests on 74 crystals, 83 quadrupole couplings of various elements lay typically 10% from the measured ones, and within 25% four times in five, though small ones can be far off."}, "notes": ["The gradients are for atoms at rest. Vzz is the tensor's principal value of largest size. A coupling is the size of eQVzz/h, for the isotope's tabulated quadrupole moment Q (Stone, IAEA, INDC(NDS)-0833, 2021, and for Bi arXiv:2503.19488). A site's number counts its element's sites in the structure's order. The gradients are calculated with harder PAW data than usual, which can change the gradients at elements other than Bi by about a tenth.", "Spin–orbit coupling is left out, which can move the gradients at and beside Bi and Te. In our tests it moved some heavy elements' by next to nothing, and Bi's in Bi₂Se₃ by over half.", "The remaining notes are on the crystal's structure and ground state.", "The ground state's two gaps alone don't show whether spin–orbit coupling has inverted the bands.", "Without spin–orbit coupling, the gap in r²SCAN+rVV10 of a compound of Pb, Bi or Po can be far wider than the real one, as it is in PbTe and Bi₂Te₃.", "With spin–orbit coupling a gap in r²SCAN+rVV10 is usually too narrow, unless the bands are inverted, so it needn't be nearer the real one than the gap without."], "values": {"sites": {"Y": {"Vzz_1e21_V_per_m2": 0.45, "asymmetry": 0.0}, "Bi": {"Vzz_1e21_V_per_m2": 2.01, "asymmetry": 0.0, "Vzz_axis": "along c", "isotope": "209Bi", "quadrupole_coupling_size_MHz": 20.5, "highest_NQR_line_MHz": 3.42}, "Te1": {"Vzz_1e21_V_per_m2": 5.98, "asymmetry": 0.0}, "Te2": {"Vzz_1e21_V_per_m2": 8.37, "asymmetry": 0.0}, "Te3": {"Vzz_1e21_V_per_m2": -7.66, "asymmetry": 0.0}}}, "structure": {"cell": {"a": 4.367, "c": 31.336}, "sites": [["Y", "3a", 0, 0, 0], ["Bi", "3a", 0, 0, 0.2024], ["Te", "3a", 0, 0, 0.385], ["Te", "3a", 0, 0, 0.6053], ["Te", "3a", 0, 0, 0.8155]], "relaxed_in": "r²SCAN+rVV10", "starting_structure": "a calculated one from the Materials Project"}, "ground_state": {"method": "r²SCAN+rVV10", "program": "dft", "energy_above_hull_meV_per_atom": 26, "magnetic_order": "none"}, "notes_on_the_results": {"notes": ["By Löwdin's projections, Bi's p orbital along the axis of Vzz holds 0.85 electrons, and the two across it 0.87 each on average. These counts move charge from anions to cations, so they compare only between sites with like neighbours, and to about 0.03 electron. In our tests an imbalance of under 0.2 electron followed the gradient poorly."]}, "run_times": {"this_property": ["r²SCAN+rVV10 single point with electric field gradients (5 atoms, 338 k-points, 800 eV cutoff): 51 s on 4 vCPUs (AMD EPYC).", "r²SCAN+rVV10 single point (5 atoms, 338 k-points): 21 s on 4 vCPUs (AMD EPYC).", "Together these used 4.8 vCPU-minutes."]}}